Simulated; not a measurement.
{"formula": "CsK2Sb", "space_group": "Fm-3m", "property": "relaxed structure and formation energy", "method": {"name": "r²SCAN+rVV10", "program": "dft", "known_error": "On compounds with a large volume per atom in our tests, it missed measured formation enthalpies by 0.06 eV per atom and volumes by 1.7% on average. Its competing phases and elements may have used one too. Put on one zero, their energies agreed within 0.13 meV per atom in nine of ten, but about one magnetic run in fifty ended in another state."}, "notes": ["A learned potential took the relaxation's first steps, and DFT finished it. No distortion of lower symmetry was looked for, except any that an order of spins or orbitals brings, so the crystal may be unstable against one.", "The values with spin–orbit coupling rest on a further run, with no atom moved. All the others leave it out.", "The hull is built from a list of measured and predicted phases of these elements, in the same method. Most of those were relaxed by a learned potential and then loosely by DFT, which in a few left the potential's cell as it was.", "The formation energy is relative to bcc Cs, bcc K and rhombohedral Sb.", "Our list of phases has no other structure of this formula, so none was compared.", "The gap in r²SCAN+rVV10 is typically 20 to 30% too narrow, by our tests.", "With spin–orbit coupling a gap in r²SCAN+rVV10 is usually too narrow, so it needn't be nearer the real one than the gap without."], "values": {"formation_energy_eV_per_atom": -0.595, "energy_above_hull_meV_per_atom": 0, "cohesive_energy_eV_per_atom": 1.95, "band_gap_eV": 1.71, "gap_is_direct": true, "least_direct_gap_eV": 1.71, "density_g_per_cm3": 3.54, "volume_Å3_per_atom": 39.02, "magnetic_order": "none", "formation_energy_with_spin_orbit_eV_per_atom": -0.596, "band_gap_with_spin_orbit_eV": 1.56, "least_direct_gap_with_spin_orbit_eV": 1.56, "dimensions_of_bonding": 3, "is_polar": false, "nearest_neighbours_Å": {"Cs–K": 3.7, "K–Sb": 3.7}, "neighbours": {"Cs": "8 K at 3.70 Å and 6 Sb at 4.27 Å", "K": "4 Sb at 3.70 Å, 4 Cs at 3.70 Å and 6 K at 4.27 Å", "Sb": "8 K at 3.70 Å and 6 Cs at 4.27 Å"}, "lowest_mixture_of_other_formulas": [{"formula": "K3Sb", "space_group": "P6_3/mmc", "share_of_atoms": 0.5, "formation_energy_eV_per_atom": -0.551, "structure_is_from": "the Materials Project"}, {"formula": "Cs2KSb", "space_group": "P6_3/mmc", "share_of_atoms": 0.5, "formation_energy_eV_per_atom": -0.574, "structure_is_from": "OQMD"}], "energy_above_that_mixture_meV_per_atom": -33}, "measured": ["The measured band gap is 1.2 eV, at an unstated temperature, by photoconductivity, taken here to be of the form with space group Fm-3m (quoted by Aryal et al., arXiv:2507.18933, 2025).", "A measured gap includes the effects of vibrations and of spin–orbit coupling, which usually narrow it, and an optical one is lower again by the exciton's binding. Where the gap is indirect, a value that isn't said to be direct or indirect may be the lowest direct gap.", "Measured: band gap 1.0 eV.", "Measured: band gap 1.0 eV (cubic, AlCu2Mn type, p-type).", "Measured: band gap 1.0 eV (cubic, p-type photocathode)."], "structure": {"cell": {"a": 8.547}, "sites": [["Cs", "4a", 0, 0, 0], ["K", "8c", 0.25, 0.25, 0.25], ["Sb", "4b", 0.5, 0.5, 0.5]], "relaxed_in": "r²SCAN+rVV10", "before_relaxation": {"source": "a calculated one from the Materials Project", "space_group": "Fm-3m", "cell": {"a": 8.624}, "sites": [["Cs", "4a", 0, 0, 0], ["K", "8c", 0.25, 0.25, 0.25], ["Sb", "4b", 0.5, 0.5, 0.5]]}}, "notes_on_the_results": {"notes": ["The relaxed crystal is itself among the listed phases, one from the Materials Project, and the Materials Project or the COD lists a sample in its space group.", "No moments survive from a start with parallel spins.", "The band gap is direct, at Γ."]}, "run_times": {"relaxation_and_ground_state": ["r²SCAN+rVV10 single point, 2 runs (4 atoms, 4×4×4 k-mesh): 4 s (spin-polarised) and 6 s on 4 vCPUs (Intel Xeon).", "r²SCAN+rVV10 relaxation, 2 runs (4 atoms): 8 s (4×4×4 k-mesh, 4 steps) and 9 s (6×6×6 k-mesh, 3 steps) on 4 vCPUs (Intel Xeon).", "r²SCAN+rVV10 single point with band energies, 2 runs (4 atoms, 4×4×4 k-mesh): 2 s (bands at 11 k-points) and 4 s (bands at 32 k-points) on 4 vCPUs.", "r²SCAN+rVV10+SOC single point with band energies, 2 runs (4 atoms, 4×4×4 k-mesh): 5 s (bands at 7 k-points) and 5 s (with a search for the band edges over many further k-points) on 4 vCPUs.", "Together these used 2.9 vCPU-minutes."]}}